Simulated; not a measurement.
{"formula": "K2PuSnTe4", "space_group": "P2/m", "property": "band gap", "method": {"name": "HSE06, without phonons or spin–orbit coupling", "program": "dft", "known_error": "In our tests HSE06 left no gap in two magnets that are measured to have one of about 1 eV or more."}, "notes": ["The calculation keeps the crystal's symmetry, so it could miss a gap that needs orbitals or charges to order, or atoms to pair.", "The remaining notes are on the crystal's structure and ground state.", "A partly filled 5f shell has several states in r²SCAN, and a calculation can end in one that is up to 0.1 eV per atom above the lowest, with another gap and another ranking of the magnetic orders. In our tests, r²SCAN's volumes for metals with moments on plutonium ran from 6% too small to 10% too large.", "The ground state's moments on plutonium are the spins alone, without the orbital moments that spin–orbit coupling brings. The real moments on plutonium, and their order, may be quite different, and in many such metals they vanish.", "DFT can miss strong correlation in the 5f bands of plutonium, so the real states at the Fermi level may be quite different.", "r²SCAN+rVV10 can give a metal moments that are too large, or that the real one lacks, and can choose the wrong order."], "caution": "The crystal's structure or ground state is in some doubt; see the notes after the results.", "structure": {"cell": {"a": 7.884, "b": 4.505, "c": 8.471, "beta": 107.65}, "sites": [["K", "1a", 0, 0, 0], ["K", "1e", 0.5, 0.5, 0], ["Pu", "1f", 0, 0.5, 0.5], ["Sn", "1g", 0.5, 0, 0.5], ["Te", "2m", 0.239, 0, 0.7109], ["Te", "2n", 0.2642, 0.5, 0.2914]], "relaxed_in": "r²SCAN+rVV10", "starting_structure": "a calculated one from the Alexandria database"}, "values": {"band_gap_eV": 0.0}, "ground_state": {"method": "r²SCAN+rVV10", "program": "dft", "energy_above_hull_meV_per_atom": 41, "band_gap_eV": 0.0, "band_gap_with_spin_orbit_eV": 0.0, "magnetic_order": "antiferromagnetic", "kind_of_order_is_decided_in_this_method": false}, "notes_on_the_results": {"notes": ["The remaining notes are on the crystal's structure and ground state.", "The magnetic order is undecided, since the lowest states are too close to rank with confidence.", "Spin–orbit coupling takes the ground state's density of states at the Fermi level from 0.60 to 0.41 per eV per atom. So large a change may come from a sharp peak, and is then unreliable."]}, "run_times": {"this_property": ["HSE06 single point with band energies, 2 runs (16 atoms, 30 k-points, bands at 12 k-points, spin-polarised): 24 min to 2.0 h each on 32 vCPUs (Intel Xeon).", "PBEsol+U single point, 3 runs (16 atoms, 6 k-points, spin-polarised): 17 s to 2.3 min each on 4 vCPUs (Intel Xeon), summing to 3.5 min.", "PBEsol+U search for the lowest filling of the orbitals (16 atoms, 6 k-points, spin-polarised, light settings): 7.5 min on 4 vCPUs (Intel Xeon).", "Together these used 78 vCPU-hours."]}}